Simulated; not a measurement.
{"step": "Ru(cymene)(tmm)* + O* → Ru(cyclo[C(CH(CH3)2)CHCHC(CH2)CHCH])(tmm)* + OH*", "covered_by": "O*, 8 in the cell, or 5.0 a nm²", "abbreviations": {"tmm": "trimethylenemethane, C4H6", "cymene": "p-cymene, C10H14"}, "face": "Ru(0001)", "about": "Part of a network of reactions for the thermal atomic layer deposition of Ru on itself. The slab was cut from the crystal at rev-vdW-DF2's lattice (a = 2.711, c = 4.276 Å), and is 6.4 Å thick, with its lowest 50% of atoms held. In rev-vdW-DF2's tests of this slab with Cl, CO and an adatom, a finer k-mesh than the energies' moved an energy of adsorption by up to 0.01 eV (0.5%), a wider cell (where the site was the same) by 0.01 eV (0.6%), and more held layers by 0.07 eV (3.3%), where the percentages are of those energies' mean size.", "method": "Plane-wave PAW DFT in our DFT code. rev-vdW-DF2 made the structures and vibrations, from starts that learned potentials proposed, and r²SCAN+rVV10, optB88-vdW and RPBE are single points on those structures. optB88-vdW is close kin to rev-vdW-DF2, so their agreement shows little. RPBE has no dispersion, so it binds large fragments too weakly, to the slab and to each other. A star marks what is adsorbed. Energies are electronic, with no zero-point energy unless they say so. PET-MAD ran with D3 dispersion. The slab is Ru100, with its lowest 50 atoms held, in a cell of 1.59 nm² by 25 Å, with a dipole correction. Its k-mesh is 2×2 shifted for structures and 3×3 shifted for energies, which are extrapolated from a Gaussian smearing of 0.2 eV. Each energy had a search for lower electronic states. rev-vdW-DF2's also tested for a magnet, and the other methods have spin only where it found one. In a bond or a structure the slab's atoms are marked (s) and the layer's (l), and z is from the slab's highest atom under the layer alone. Atoms count as bonded within 1.22 times the sum of their covalent radii plus 0.1 Å, and hollows of different stacking aren't told apart. Wavenumbers are with the slab held still, so by the reduced mass the stretch of a bond to one of its atoms is too low, by up to about half where that atom is much the lighter. The layer is held still too, so the stretch of a heavy atom's bond to one of its light atoms can be several times too low. The layer's copies are spectators, and whatever the equation names is added to them. Every structure has that same count, which stay whole on the slab but are arranged anew, and its energy is taken against the layer alone, as its own search arranged it, which needn't be the lowest way. What is added can squeeze the spectators into the rest of a small cell, which can cost more than on a wide face at this coverage. Only a metal atom that is added, bare or in a complex, may bond to spectators, and not if one of its ligands is their like. Any other bond to one counts as another species, and so as another step. Whether such a layer would form, or last at a process's temperature, isn't tested here. Each reactant and product is at its lowest found, in a cell of its own with the whole layer. But Ru(cymene)(tmm)* was sought by landing the free molecule, so a lower form may lie behind a barrier. A path may pass through such a form, and the values still count from the given one.", "the_layer_alone_in_rev-vdW-DF2": {"copies_by_their_bonds": {"O to 3 Ru": 8}}, "search": "The learned potential PET-MAD began 18 scans and 40 guesses with the bonds half made, tried tops in 64 further arrangements of the spectators, and refined the lowest. DFT tried 3 of its lowest paths, and a lower one may exist. Moves between sites, of the spectators too, are taken to be faster than the step.", "known_errors": ["Against 15 barriers of small molecules on Ru, Rh, Ir and NiAl, derived from measurements (three are those of functionals that match molecular beams, one of them RPBE), the mean absolute error was 0.41 eV (46% of the mean size) in rev-vdW-DF2, 0.50 (55%) in r²SCAN+rVV10, 0.35 (39%) in optB88-vdW and 0.16 (18%) in RPBE. On average rev-vdW-DF2 put the 7 from the gas 0.56 eV (77%) too low, the 5 splittings on the surface 0.29 eV (31%) too low and the 3 recombinations 0.28 eV (22%) too high. In rev-vdW-DF2, 29 differences between them of over 0.2 eV (0.87 on average) were 58% off, and 86% had the right sign. So rev-vdW-DF2 missed our pass mark (0.2 eV and 25%, with differences under 50% off and 85% right in sign). RPBE met it. Trends between faces are barely tested. No measured case had a halogen, a precursor or a large ligand, or was on Mo or a silicide.", "In all 26 whole reactions that were checked against tabulated enthalpies (of metal halides, carbonyls and RuO₄), all four methods put the way from the gaseous precursor to the film too far uphill, by a mean 1.6 to 1.9 eV a molecule (47% to 57% of the mean size). Their spread doesn't show this error, and how it's shared among the steps is unknown.", "That check is of clean faces. Among spectators only two values were checked, water's binding among O on Ru and CO's barrier to burning among O on Rh (with 0.44 of a layer, against the measured 0.5), and the mean absolute error was 0.18 eV (20% of the mean size) in rev-vdW-DF2, 0.33 (37%) in r²SCAN+rVV10, 0.18 (21%) in optB88-vdW and 0.27 (30%) in RPBE. These are too few for a pass.", "A lower arrangement may exist. A fragment that is no step's reactant has seldom had such a start.", "Of 161 random states and tops on covered faces, a search twice as long from another seed found one lower by over 0.1 eV for 29 (18%), by 1.12 eV at most, and only a higher one for 25. It found one for 1 of the 2 that had none.", "In 14 random cases with no spin in the narrower cells, VASP's r²SCAN+rVV10 gave the saddles' heights over their two ends within 0.008 eV of this program's on average (1.0% of their mean size), and 0.04 eV at worst."], "outcome": "The top is a saddle that was converged on DFT's forces, with a negative curvature along its mode. DFT relaxations from its two sides gave the structures before and after it. Those could stop at 0.05 eV/Å, so either may be a shelf and no true minimum.", "top_above_the_reactants_eV": {"covered": {"rev-vdW-DF2": 1.23, "r²SCAN+rVV10": 1.28, "optB88-vdW": 1.36, "RPBE": 1.19, "range": "0.17 eV, 13% of their mean size (0.13 eV without RPBE)"}, "clean": {"rev-vdW-DF2": 1.41, "r²SCAN+rVV10": 1.49, "optB88-vdW": 1.49, "RPBE": 1.47}}, "rise_of_the_top_from_the_clean_face_eV": {"rev-vdW-DF2": 0.63, "r²SCAN+rVV10": 0.76, "optB88-vdW": 0.54, "RPBE": 0.6, "range": "0.22 eV, 35% of their mean size (0.22 eV without RPBE)", "signs": "agree"}, "rates": {"about": "By transition-state theory, at kT/h over the highest in free energy of the top and the two sides, with no tunnelling, diffusion or count of equivalent paths. Where two fragments meet, a constant is per site, and is to be multiplied by both coverages. The adsorbate's atoms vibrate harmonically on a rigid slab, with imaginary modes and those under 50 cm⁻¹ raised to that, which understates the entropy of what is loosely bound. They leave out the layer's own vibrations and the entropy of its arrangements. The products apart have no energy here, so no rise to them is counted.", "°C": [200, 300, 400], "forward": {"rev-vdW-DF2_zero_point_change_to_the_top_eV": -0.19, "rev-vdW-DF2_prefactor_over_the_top_at_300_°C_per_s": "7.1e+12", "log10_rate_constant_per_s": {"rev-vdW-DF2": [1.7, 3.7, 5.1], "r²SCAN+rVV10": [1.2, 3.3, 4.8], "optB88-vdW": [0.3, 2.5, 4.1], "RPBE": [2.0, 4.0, 5.4], "range": [1.7, 1.5, 1.3], "range_without_RPBE": [1.4, 1.2, 1.0]}}}, "in_rev-vdW-DF2": {"apart": {"Ru(cymene)(tmm)*": "Ru to 2 Ru; C to 2 Ru; H to 1 Ru", "O*": "O to 3 Ru"}, "along_the_path": {"before": {"eV_against_the_top_on_the_structures_mesh": -1.0, "parting_C12–H15_Å": 1.14, "forming_H15–O36_Å": 2.74, "bonded": "H to 1 Ru; C to 1 Ru (×2); O to 3 Ru"}, "top": {"eV_against_the_top_on_the_structures_mesh": 0.0, "parting_C12–H15_Å": 1.39, "forming_H15–O36_Å": 1.34, "bonded": "C to 1 Ru (×3); O to 2 Ru"}, "after": {"eV_against_the_top_on_the_structures_mesh": -1.01, "parting_C12–H15_Å": 3.44, "forming_H15–O36_Å": 0.98, "bonded": "C to 1 Ru (×3); O to 3 Ru"}}, "at_the_top": {"bonds_to_the_slab_Å": {"C12–Ru(s)": [2.35], "C17–Ru(s)": [2.29], "C34–Ru(s)": [2.3], "O36–Ru(s)": [2.0, 2.06]}, "own_bonds_Å": {"Ru1–C2": 2.18, "Ru1–C5": 2.04, "C2–C5": 1.44, "Ru1–C6": 2.18, "C5–C6": 1.44, "Ru1–C9": 2.18, "C5–C9": 1.43, "C12–H15": 1.39, "Ru1–C16": 2.23, "C12–C16": 1.48, "Ru1–C17": 2.31, "C16–C17": 1.46, "Ru1–C19": 2.2, "C17–C19": 1.46, "Ru1–C21": 2.3, "C19–C21": 1.44, "C21–C22": 1.53, "C22–C24": 1.53, "C22–C28": 1.53, "Ru1–C32": 2.2, "C21–C32": 1.44, "Ru1–C34": 2.31, "C16–C34": 1.46, "C32–C34": 1.45}, "bader_charge_e": -0.57, "bader_charges_e": {"Ru1": 0.69, "C2": -0.13, "C5": -0.06, "C6": -0.13, "C9": -0.14, "C12": -0.27, "C16": -0.1, "C17": -0.19, "C19": -0.12, "C21": -0.12, "C22": 0.06, "C24": 0.01, "C28": 0.02, "C32": -0.12, "C34": -0.19, "O36": -0.91}, "work_function_eV": {"the_layer_alone": 5.69, "with_it": 4.52}, "wavenumbers_cm-1": "1555i 37 45 51 72 82 91 103 113 136 165 166 190 225 246 257 293 298 312 330 342 359 368 374 388 390 415 426 428 453 462 468 515 553 566 569 597 664 739 749 757 760 763 813 830 870 880 881 893 894 900 912 917 933 947 951 968 977 1011 1013 1022 1038 1086 1111 1118 1149 1169 1191 1232 1255 1263 1288 1292 1319 1331 1337 1351 1370 1371 1400 1421 1426 1444 1445 1447 1448 1453 1456 1467 2656 2907 2941 2952 3010 3014 3019 3025 3026 3031 3036 3040 3053 3056 3106 3112 3119 3124 3128", "to_the_nearest_spectators_Å": ["H35–O(l) 2.38", "H14–O(l) 2.47", "H18–O(l) 2.54"], "structure_Å": "Ru1 0.00 0.00 4.09; C2 1.18 0.40 5.88; H3 2.14 -0.12 5.89; H4 1.20 1.45 6.18; C5 -0.03 -0.35 6.10; C6 -1.23 0.40 5.84; H7 -1.27 1.45 6.15; H8 -2.19 -0.12 5.82; C9 -0.02 -1.66 5.51; H10 0.91 -2.24 5.52; H11 -0.94 -2.24 5.48; C12 -0.05 -2.70 2.24; H13 0.56 -3.06 3.10; H14 -1.05 -3.12 2.37; H15 0.97 -3.45 1.66; C16 -0.02 -1.22 2.23; C17 -1.25 -0.43 2.20; H18 -2.19 -0.94 2.43; C19 -1.17 0.99 2.51; H20 -2.11 1.51 2.69; C21 0.08 1.72 2.58; C22 0.13 3.20 2.98; H23 0.08 3.79 2.03; C24 1.45 3.60 3.65; H25 1.42 4.67 3.90; H26 2.32 3.44 3.00; H27 1.61 3.03 4.58; C28 -1.07 3.66 3.81; H29 -1.10 3.14 4.78; H30 -2.03 3.50 3.29; H31 -0.99 4.74 3.99; C32 1.27 0.91 2.53; H33 2.24 1.37 2.73; C34 1.26 -0.51 2.22; H35 2.17 -1.08 2.43; O36 2.09 -4.15 1.45; Ru(s) -0.01 -2.82 -0.10; Ru(s) -1.37 -0.44 -0.08; Ru(s) 1.34 -0.42 -0.08; Ru(s) 2.65 -2.83 -0.04; Ru(s) 1.27 -5.15 -0.07; O(l) 4.02 -1.96 1.21; O(l) -2.71 -4.48 1.13; O(l) -4.16 -1.98 1.19"}}, "notes": ["Some of the clean face's values are from a cell of another width."], "run_times": ["a search for a fragment's layers with the learned potential PET-MAD (137 atoms): 3,325 s on 16 vCPUs (AMD EPYC).", "anneals by molecular dynamics, and relaxations with a learned potential, and not DFT (108 atoms): 91 s on one shared H100.", "relaxations with a learned potential, and not DFT (108 atoms): 1 s on one shared H100.", "rev-vdW-DF2 relaxation of a slab in our DFT code, 4 runs (108 atoms): 76 to 169 s each on 16 vCPUs (AMD EPYC).", "rev-vdW-DF2 single point on a slab in our DFT code, with a search for lower electronic states, 4 runs (108 to 144 atoms): 48 to 1,422 s each on 16 vCPUs (AMD EPYC, Intel Xeon).", "a search for a fragment's poses with the learned potential PET-MAD (135 atoms): 1,266 s on 16 vCPUs (AMD EPYC).", "a search for a step's saddles with the learned potential PET-MAD, 2 runs (136 to 144 atoms): 1,683 to 3,405 s each on 16 vCPUs (AMD EPYC).", "a search for a fragment's poses among spectators with the learned potential PET-MAD (143 atoms): 604 s on 16 vCPUs (AMD EPYC).", "rev-vdW-DF2 search for a saddle and its ends in our DFT code, with the learned potential PET-MAD choosing the steps (144 atoms): 3,015 s on 16 vCPUs (AMD EPYC).", "r²SCAN+rVV10 single point on a slab in our DFT code, with a search for lower electronic states, 2 runs (108 to 144 atoms): 403 to 599 s each on 16 vCPUs (AMD EPYC, Intel Xeon).", "optB88-vdW single point on a slab in our DFT code, with a search for lower electronic states, 2 runs (108 to 144 atoms): 111 to 127 s each on 16 vCPUs (AMD EPYC).", "RPBE single point on a slab in our DFT code, with a search for lower electronic states, 2 runs (108 to 144 atoms): 74 to 89 s each on 16 vCPUs (AMD EPYC).", "rev-vdW-DF2 force constants of an adsorbate by finite differences in our DFT code, 6 runs (144 atoms): 1,353 to 5,875 s each on 16 vCPUs (AMD EPYC, Intel Xeon)."]}